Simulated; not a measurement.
{"formula": "Na3YCl6", "space_group": "P2_1/c", "property": "band gap under pressure", "method": {"name": "r²SCAN+rVV10, from cells of slightly less and more volume with the shape and atoms relaxed, at 0 K", "program": "dft", "known_error": "In our tests of r²SCAN on nine mostly stiff crystals without moments, the gap's dE/d ln V was on average 1.0 eV from the measured one and its dE/dP 7 meV per GPa, though a soft crystal's error per GPa can be many times that."}, "notes": ["The remaining notes are on the crystal's structure and ground state.", "The gap of a halide in r²SCAN+rVV10 is typically 25 to 35% too narrow, by our tests."], "caution": "Some of these results are doubtful; see the notes after them.", "structure": {"cell": {"a": 6.705, "b": 7.228, "c": 11.946, "beta": 122.89}, "sites": [["Na", "2a", 0, 0, 0], ["Na", "4e", 0.2081, 0.0877, 0.7419], ["Y", "2d", 0.5, 0, 0.5], ["Cl", "4e", 0.1112, 0.1802, 0.4311], ["Cl", "4e", 0.2514, 0.6915, 0.4204], ["Cl", "4e", 0.4051, 0.063, 0.2575]], "relaxed_in": "r²SCAN+rVV10", "starting_structure": "a measured one from the Crystallography Open Database"}, "values": {"gap_slope_with_pressure_meV_per_GPa": -12.9, "gap_slope_with_log_volume_eV": 0.31, "least_direct_gap_slope_with_log_volume_eV": 0.61, "hydrostatic_bulk_modulus_GPa": 24.4}, "ground_state": {"method": "r²SCAN+rVV10", "program": "dft", "energy_above_hull_meV_per_atom": 5, "band_gap_eV": 5.74, "magnetic_order": "none"}, "notes_on_the_results": {"notes": ["With 2% less and more volume (steps of 0.02 in ln V), and the shape and atoms relaxed, the pressure changes by +0.51 and −0.46 GPa, which is a bulk modulus of 24.4 GPa. Each 1% of volume changes a by 0.45%, b by 0.19% and c by 0.43%, and the angles too.", "The r²SCAN+rVV10 gap changes by −7 meV when squeezed and by +5 meV when stretched, so dE/d ln V is 0.31 eV and dE/dP is −12.9 meV per GPa.", "The least direct gap changes by −13 meV when squeezed and by +11 meV when stretched, so its dE/d ln V is 0.61 eV and its dE/dP is −24.9 meV per GPa.", "A slope of under 1 eV in the volume is within the method's error, so even its sign is unsure."]}, "run_times": {"this_property": ["r²SCAN+rVV10 relaxation in a fixed cell, 9 runs (20 atoms, 90 k-points): from 13 s (1 step) to 37 s (3 steps) on 16 vCPUs (AMD EPYC), summing to 3.6 min.", "r²SCAN+rVV10 single point with band energies, 3 runs (20 atoms, 24 k-points): from 8 s (bands at 28 k-points) to 11 s (bands at 38 k-points) on 16 vCPUs (AMD EPYC), summing to 29 s.", "Together these used 65 vCPU-minutes."]}}